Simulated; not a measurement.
{"formula": "Ni2Pd8Zn", "space_group": "C2/m", "property": "orbital make-up of the electronic states", "method": {"name": "r²SCAN, with Löwdin's projections of the states", "program": "our DFT code", "known_error": "In our tests on 61 crystals, our DFT code and VASP agreed within 0.05 eV on a centre and 1 point on a share nine times in ten, but another choice of orbitals often changes a share by 10 to 60% of itself, and typically moves a centre by 0.1 eV, or by 0.3 for an early metal's d and 0.7 for a metal's p."}, "notes": ["Our DFT code projects the states on free atoms' orbitals, made orthogonal by Löwdin's method, and our own script averages over energy, so counts and shares are approximate.", "A shell's centre is the mean energy of the middle 80% of its filled states, over all its element's atoms, and its marks are the means around their 10% and 90% points. Its count includes its share of the bonds, so a formally empty shell has one too.", "In our tests against measurement (in arXiv:1505.05245 and arXiv:2007.11150), r²SCAN put the d states of Zn and Cd 1.6 to 3.2 eV too high.", "Energies are from the Fermi level, and states are counted down to −12 eV, or −17 for Zn 3d. A shell may have gaps between its marks, so its centre is a mean and needn't be a level. Weight in a distant band can pull a mark far out, and the centre too.", "Densities of states are of both spins, and are converged to about 5%, except beside narrow peaks and in dips. Those at the Fermi level are averaged over about 0.1 eV, so beside a steep edge they take in its tail.", "The rest of the states lies in shells that aren't named, such as most elements' outer s, or in no orbital, as between the atoms. Most metals' empty p shells aren't projected on, so their neighbours' counts and shares take in part of that weight.", "The remaining notes are on the crystal's structure and ground state.", "r²SCAN can give a metal moments that are too large, or that the real one lacks, and can choose the wrong order."], "values": {"filled_shells": {"Ni 3d": {"electrons_per_atom": 8.6, "centre_eV": -2.3, "lower_mark_eV": -4.3, "upper_mark_eV": -0.7}, "Pd 4d": {"electrons_per_atom": 9.4, "centre_eV": -2.74, "lower_mark_eV": -4.8, "upper_mark_eV": -0.7}, "Zn 3d": {"electrons_per_atom": 10.0, "centre_eV": -7.02, "lower_mark_eV": -7.1, "upper_mark_eV": -6.4}}, "states_at_the_fermi_level_per_eV_per_atom": 0.77, "mean_states_per_eV_per_atom_in_ranges_from_the_fermi_level": {"−1.5 to 0 eV": 1.56, "−0.3 to 0 eV": 0.8, "0 to 0.3 eV": 0.69, "0 to 1.5 eV": 0.46}, "shares_at_the_fermi_level_percent": {"Pd 4d": 64, "Ni 3d": 22, "the rest": 13}, "states_at_the_fermi_level_per_eV_per_atom_of_its_element": {"Ni 3d": 0.95, "Pd 4d": 0.68, "Zn 3d": 0.008}}, "structure": {"cell": {"a": 13.724, "b": 3.897, "c": 6.072, "beta": 106.28}, "sites": [["Ni", "4i", 0.2735, 0, 0.3604], ["Pd", "4i", 0.0973, 0, 0.4608], ["Pd", "4i", 0.1806, 0, 0.921], ["Pd", "4i", 0.3559, 0, 0.7995], ["Pd", "4i", 0.4551, 0, 0.2674], ["Zn", "2a", 0, 0, 0]], "relaxed_in": "r²SCAN", "starting_structure": "a calculated one from the Alexandria database"}, "ground_state": {"method": "r²SCAN", "program": "our DFT code", "energy_above_hull_meV_per_atom": 26, "magnetic_order": "ferromagnetic"}, "notes_on_the_results": {"notes": ["Within 1.5 eV of the Fermi level the density of states, per eV and atom and averaged over about 0.1 eV, is highest (2.06) at −1.30 eV. Within 1.5 eV of the Fermi level it is lowest (0.26) at +1.30 eV."]}, "run_times": {"this_property": ["Our DFT code, r²SCAN single point with density of states (11 atoms, 600 k-points, 3,564-point k-mesh for the density of states, spin-polarised): 4.5 min on 16 vCPUs (AMD EPYC)."]}}